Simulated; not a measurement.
{"material": "amorphous SiO₂/largely crystalline HfO₂ with an oxide layer of 50% Lu and 50% Nb", "family": "dipole layers between amorphous silica and largely crystalline hafnia", "design": {"dopant": "Nb", "codopant": "Lu", "share": 50}, "added_cations_1e14_per_cm2": {"Lu": 3.63, "Nb": 3.63}, "method": "Learned potentials made this structure. NEP89 quenched the two films, and PET-MAD relaxed them, and then, with every mass set to 25 u, melted the middle of the stack at 5000 K, held it at 3200 K for 4.5 ps, cooled it to 1400 K in 9 ps and then to 100 K, and relaxed it. r²SCAN at 500 eV (PAW, Γ point, dipole correction) then relaxed it for up to 12 steps, towards 0.12 eV/Å. Atoms tagged 0 stayed where the potentials put them, and those tagged 2 moved as one body. The undoped stacks' and crystalline oxides' values were calculated beforehand in the DFT code, with the same PAW files. A threshold shift is the vacuum step of a blank, which is the same stack with a layer of HfO₂, less this stack's.", "check_against_measurements": "This method missed its check: for six elements, differences between mean shifts were 0.32 V off, where 0.25 was allowed and predicting no change gives 0.44. That supports a large change's direction, and not its size. The other quantities are unchecked. No measured shift was compared for Lu. No measured shift was compared for Nb.", "limits": "There is no silicon channel, gate metal or fixed charge, and the layer was put at the interface by hand. The potentials have no explicit long-range electrostatics. PET-MAD's energies favour large dipoles more than r²SCAN's do, so it probably exaggerates differences between layers. The slab's free faces can set its gap. The melt's height is fixed by an assumed volume for each oxide, which the added thickness mostly repeats.", "note": "This is one small glass. Its step scatters from glass to glass by 0.6 to 1.2 V, depending on the layer, so only the mean of many is a prediction. A state's shares are as the DFT code divides it among the atoms, and another division would give other shares.", "zero_of_the_shifts": "The blank only adds HfO₂ to HfO₂, which should shift nothing, yet its vacuum step lies 0.26 ± 0.05 V from that of the stack with no layer, for an unknown cause. So the zero of these shifts is unsure by about that much, and those from the blank were mostly more negative than the measured ones.", "threshold_shift_of_all_cells_V": {"mean": 0.104, "standard_error": 0.074, "cells": 128, "mean_from_the_stack_with_no_layer": 0.369}, "r2SCAN": {"vacuum_step_hafnia_less_silica_eV": -1.799, "slab_gap_eV": 3.535, "highest_filled_state_shares": {"Si": 0.02, "O": 0.93, "Hf": 0.02, "Lu": 0.02, "Nb": 0.0}, "lowest_empty_state_shares": {"Si": 0.0, "O": 0.33, "Hf": 0.08, "Lu": 0.01, "Nb": 0.58}, "threshold_shift_V": -0.054, "largest_force_left_eV_per_angstrom": 0.147, "dopants": {"Lu": {"effective_coordination_number": 5.34, "oxygen_bond_angstrom": 2.224, "share_of_its_oxygens_on_Si": 0.39, "share_of_its_oxygens_on_Hf": 0.52}, "Nb": {"effective_coordination_number": 4.54, "oxygen_bond_angstrom": 1.918, "share_of_its_oxygens_on_Si": 0.29, "share_of_its_oxygens_on_Hf": 0.52}}, "Si_O_Si_bridges": 42, "oxygens_on_one_Si": 12, "O_O_bonds": 0}, "structure_from_the_learned_potentials": {"cell_angstrom": [10.5, 10.5, 29.0], "elements": "Si Si Si O O O O O Si O O O O O O O O O Si O Si O O O Si O O O O O Si O Si O O Si Si O Si Si Si O O O Si O O O Si O O Si O Si Si O O O O O O O O Si O O O Si Si O Si Si Hf O O Hf Hf O Hf O O O O O O Hf O Hf O Hf Hf O O Hf Hf O O O O Hf O O Hf O O O O Hf Hf Hf O Hf O O O O O Hf O O O O O Hf O Hf Hf O Hf O O O Hf O Hf O O O O O Hf O O O O O O O Lu Nb O O O O Nb O Lu O O O Nb Nb O O Lu Lu O O", "tags": "101000110010010110110100101010110101100011110110011011010001100101011000122122212221121222221212122211121121112211112121112121221111222221211121111111111111111111111111", "positions_angstrom": [[5.203, 9.602, 10.507], [5.356, 6.507, 5.719], [5.506, 1.647, 9.053], [4.18, 5.397, 5.558], [1.628, 4.806, 5.486], [1.114, 8.47, 7.653], [3.738, 10.132, 10.919], [2.87, 1.513, 12.783], [8.049, 5.33, 5.931], [6.78, 2.412, 8.384], [1.631, 9.429, 17.765], [6.089, 2.103, 5.867], [2.906, 4.525, 7.782], [1.79, 1.174, 10.204], [0.042, 10.028, 5.854], [0.21, 7.801, 12.872], [4.745, 2.466, 10.2], [6.75, 5.894, 5.126], [3.195, 5.558, 9.009], [6.537, 0.8, 17.095], [1.043, 8.726, 6.061], [5.305, 8.208, 9.67], [2.514, 9.02, 5.502], [9.442, 9.755, 8.187], [0.468, 1.706, 9.433], [4.476, 9.098, 7.405], [2.244, 5.916, 13.003], [7.927, 3.803, 6.439], [1.5, 10.024, 12.328], [8.487, 1.21, 6.636], [9.877, 4.208, 10.57], [9.664, 1.165, 10.301], [0.017, 8.71, 8.811], [0.301, 5.086, 11.564], [3.513, 2.834, 5.845], [2.254, 10.179, 16.448], [9.578, 3.228, 13.288], [0.571, 7.324, 5.4], [4.574, 1.642, 6.218], [4.758, 7.742, 8.239], [2.53, 0.534, 11.554], [9.014, 3.469, 11.73], [5.995, 0.244, 9.683], [9.372, 9.766, 12.019], [0.358, 5.767, 5.84], [0.36, 3.304, 9.648], [0.67, 8.975, 10.251], [5.62, 6.753, 7.302], [9.351, 6.058, 8.365], [2.074, 5.903, 10.122], [8.95, 4.998, 9.52], [4.083, 9.208, 5.824], [5.468, 3.996, 12.21], [1.909, 5.204, 11.564], [9.804, 0.37, 7.058], [9.619, 7.414, 9.137], [4.896, 7.964, 5.1], [0.142, 5.61, 7.46], [4.504, 1.344, 7.823], [7.643, 0.961, 12.322], [4.499, 5.02, 9.827], [0.369, 1.413, 7.763], [4.37, 0.25, 5.401], [4.46, 3.851, 11.001], [9.456, 5.36, 5.104], [2.671, 1.258, 16.446], [3.315, 7.041, 8.406], [0.344, 9.008, 11.856], [9.18, 0.886, 11.827], [8.207, 6.273, 7.251], [3.06, 4.377, 6.159], [7.349, 2.369, 6.848], [5.504, 9.722, 16.365], [9.82, 5.166, 23.844], [6.323, 7.972, 23.899], [8.257, 10.315, 19.784], [1.073, 9.124, 23.468], [9.822, 10.416, 23.845], [8.07, 3.873, 23.473], [9.761, 3.823, 19.805], [1.072, 7.654, 22.078], [1.07, 5.129, 21.886], [2.82, 5.166, 23.84], [0.936, 6.593, 18.344], [5.725, 3.175, 16.076], [2.822, 1.29, 22.37], [1.047, 1.211, 18.519], [8.073, 9.123, 23.473], [6.318, 2.723, 23.9], [6.32, 1.287, 22.375], [1.071, 3.874, 23.468], [8.069, 2.402, 22.086], [1.09, 3.706, 18.072], [2.822, 6.54, 22.37], [7.948, 4.735, 19.734], [4.58, 10.379, 21.887], [5.039, 8.927, 18.46], [2.822, 7.976, 23.895], [4.577, 5.13, 21.888], [4.572, 3.873, 23.47], [6.423, 0.646, 20.178], [2.861, 6.295, 20.133], [1.201, 10.181, 19.789], [8.072, 7.653, 22.084], [7.674, 8.025, 13.623], [2.752, 3.776, 20.03], [8.07, 5.126, 21.89], [6.385, 7.312, 18.27], [9.622, 7.499, 18.527], [9.918, 2.394, 18.315], [4.574, 7.654, 22.082], [9.819, 1.287, 22.372], [2.872, 9.051, 19.945], [9.731, 6.275, 20.248], [4.614, 6.194, 17.997], [6.248, 6.236, 20.173], [8.07, 10.377, 21.89], [2.693, 2.386, 18.531], [6.321, 5.164, 23.847], [9.752, 1.146, 20.257], [6.133, 3.689, 19.625], [1.022, 10.194, 15.34], [1.07, 10.379, 21.886], [4.2, 4.932, 16.239], [9.824, 7.975, 23.896], [4.514, 10.346, 19.817], [4.575, 9.124, 23.47], [1.069, 2.402, 22.078], [1.023, 5.04, 19.703], [8.379, 3.608, 14.233], [8.069, 6.053, 18.172], [2.733, 3.844, 15.226], [6.323, 6.537, 22.374], [4.572, 2.404, 22.08], [9.82, 6.538, 22.371], [6.322, 10.414, 23.848], [2.823, 10.416, 23.838], [2.665, 6.294, 15.987], [2.819, 2.726, 23.894], [6.544, 8.106, 16.462], [4.462, 4.93, 19.755], [2.842, 1.09, 20.257], [9.822, 2.725, 23.897], [5.469, 5.507, 14.972], [9.682, 8.55, 16.727], [10.07, 9.028, 19.773], [5.881, 10.23, 14.478], [8.955, 0.442, 17.944], [9.504, 7.821, 14.571], [6.071, 2.484, 17.764], [4.505, 1.308, 18.426], [10.458, 6.049, 15.204], [7.746, 8.518, 19.087], [10.192, 1.862, 16.232], [9.721, 0.026, 16.21], [8.702, 10.156, 14.763], [1.725, 1.952, 14.48], [2.887, 3.913, 11.508], [7.93, 3.067, 18.108], [0.532, 3.732, 13.888], [1.571, 5.395, 14.695], [7.144, 9.728, 13.229], [10.069, 1.64, 13.029], [4.226, 3.721, 17.954], [2.857, 7.638, 18.267], [6.354, 3.895, 14.05], [3.548, 9.248, 16.161], [6.0, 9.241, 11.852]]}, "structure_after_r2SCAN": {"cell_angstrom": [10.5, 10.5, 29.0], "elements": "Si Si Si O O O O O Si O O O O O O O O O Si O Si O O O Si O O O O O Si O Si O O Si Si O Si Si Si O O O Si O O O Si O O Si O Si Si O O O O O O O O Si O O O Si Si O Si Si Hf O O Hf Hf O Hf O O O O O O Hf O Hf O Hf Hf O O Hf Hf O O O O Hf O O Hf O O O O Hf Hf Hf O Hf O O O O O Hf O O O O O Hf O Hf Hf O Hf O O O Hf O Hf O O O O O Hf O O O O O O O Lu Nb O O O O Nb O Lu O O O Nb Nb O O Lu Lu O O", "tags": "101000110010010110110100101010110101100011110110011011010001100101011000122122212221121222221212122211121121112211112121112121221111222221211121111111111111111111111111", "positions_angstrom": [[5.254, 9.567, 10.438], [5.356, 6.507, 5.719], [5.515, 1.631, 9.031], [4.18, 5.397, 5.558], [1.628, 4.806, 5.486], [1.114, 8.47, 7.653], [3.724, 9.94, 10.754], [3.116, 1.373, 12.588], [8.049, 5.33, 5.931], [6.78, 2.412, 8.384], [2.299, 9.038, 17.416], [6.089, 2.103, 5.867], [2.906, 4.525, 7.782], [1.854, 1.104, 10.118], [0.042, 10.028, 5.854], [0.102, 7.795, 12.836], [4.72, 2.431, 10.157], [6.75, 5.894, 5.126], [3.228, 5.548, 8.993], [7.317, 0.276, 17.045], [1.043, 8.726, 6.061], [5.394, 8.157, 9.649], [2.514, 9.02, 5.502], [9.442, 9.755, 8.187], [0.548, 1.706, 9.387], [4.476, 9.098, 7.405], [2.389, 5.996, 12.953], [7.927, 3.803, 6.439], [1.52, 10.002, 12.271], [8.487, 1.21, 6.636], [10.022, 4.178, 10.522], [9.731, 1.206, 10.236], [0.017, 8.71, 8.811], [0.412, 4.994, 11.618], [3.513, 2.834, 5.845], [2.911, 9.822, 16.105], [10.002, 3.26, 13.214], [0.571, 7.324, 5.4], [4.574, 1.642, 6.218], [4.758, 7.742, 8.239], [2.598, 0.412, 11.427], [9.224, 3.328, 11.669], [6.024, 0.222, 9.616], [9.367, 9.895, 11.944], [0.358, 5.767, 5.84], [0.534, 3.313, 9.605], [0.648, 8.951, 10.257], [5.62, 6.753, 7.302], [9.351, 6.058, 8.365], [2.101, 5.853, 10.113], [9.044, 4.976, 9.538], [4.083, 9.208, 5.824], [5.737, 3.938, 12.013], [2.032, 5.194, 11.574], [9.804, 0.37, 7.058], [9.607, 7.417, 9.129], [4.896, 7.964, 5.1], [0.142, 5.61, 7.46], [4.504, 1.344, 7.823], [7.786, 1.203, 12.418], [4.553, 5.023, 9.781], [0.369, 1.413, 7.763], [4.37, 0.25, 5.401], [4.584, 3.843, 10.943], [9.456, 5.36, 5.104], [3.247, 0.927, 16.144], [3.315, 7.041, 8.406], [0.315, 9.016, 11.855], [9.279, 1.077, 11.794], [8.207, 6.273, 7.251], [3.06, 4.377, 6.159], [7.349, 2.369, 6.848], [6.181, 9.347, 16.18], [10.458, 4.676, 23.486], [6.962, 7.483, 23.542], [8.868, 9.891, 19.402], [1.712, 8.634, 23.111], [10.46, 9.926, 23.488], [8.709, 3.383, 23.116], [10.433, 3.372, 19.462], [1.71, 7.164, 21.72], [1.709, 4.639, 21.528], [3.459, 4.676, 23.482], [1.576, 6.169, 18.042], [6.423, 2.562, 15.748], [3.46, 0.8, 22.012], [1.691, 0.81, 18.222], [8.712, 8.633, 23.115], [6.957, 2.233, 23.543], [6.959, 0.797, 22.017], [1.71, 3.384, 23.11], [8.708, 1.912, 21.729], [1.754, 3.29, 17.702], [3.461, 6.05, 22.012], [8.612, 4.271, 19.377], [5.219, 9.889, 21.53], [5.688, 8.428, 18.137], [3.461, 7.486, 23.538], [5.216, 4.64, 21.53], [5.211, 3.384, 23.113], [7.034, 0.216, 19.854], [3.519, 5.838, 19.783], [1.819, 9.742, 19.436], [8.711, 7.163, 21.726], [7.779, 7.874, 13.265], [3.405, 3.323, 19.671], [8.709, 4.636, 21.532], [7.052, 6.833, 17.924], [10.267, 7.049, 18.213], [10.571, 1.977, 17.942], [5.213, 7.164, 21.724], [10.458, 0.798, 22.015], [3.496, 8.606, 19.615], [10.343, 5.803, 19.896], [5.281, 5.74, 17.667], [6.908, 5.771, 19.814], [8.71, 9.887, 21.533], [3.353, 1.926, 18.169], [6.96, 4.674, 23.489], [10.38, 0.674, 19.927], [6.774, 3.222, 19.29], [1.651, 9.821, 15.041], [1.709, 9.889, 21.528], [4.773, 4.528, 15.935], [10.463, 7.485, 23.538], [5.135, 9.879, 19.47], [5.214, 8.634, 23.113], [1.708, 1.913, 21.721], [1.68, 4.579, 19.353], [8.844, 3.808, 14.134], [8.725, 5.606, 17.802], [3.191, 3.613, 15.009], [6.962, 6.047, 22.016], [5.211, 1.914, 21.723], [10.46, 6.048, 22.014], [6.961, 9.924, 23.491], [3.462, 9.926, 23.481], [3.321, 6.024, 15.829], [3.458, 2.236, 23.536], [7.271, 7.696, 16.1], [5.113, 4.468, 19.408], [3.507, 0.638, 19.899], [10.461, 2.235, 23.54], [6.083, 4.943, 14.69], [10.218, 8.16, 16.44], [10.698, 8.582, 19.425], [6.42, 10.192, 14.42], [9.714, 0.018, 17.628], [9.406, 7.328, 14.527], [6.74, 2.022, 17.459], [5.118, 0.759, 17.988], [10.933, 5.868, 15.213], [8.367, 8.069, 18.767], [10.793, 1.475, 15.876], [10.363, -0.436, 15.866], [9.132, 9.734, 14.584], [2.1, 1.776, 14.37], [3.05, 3.938, 11.562], [8.592, 2.656, 17.796], [0.987, 3.647, 13.78], [2.017, 5.247, 14.644], [7.462, 9.627, 13.008], [10.332, 1.637, 12.965], [4.9, 3.249, 17.602], [3.508, 7.194, 17.926], [6.873, 3.287, 13.62], [4.236, 8.946, 15.82], [6.084, 9.392, 11.798]]}, "run_times": ["melt and quench of 2 cells with the learned potential PET-MAD, 64 runs (168 atoms): 2,389 to 7,216 s each on 4 vCPUs (AMD EPYC, Intel Xeon).", "r²SCAN relaxation, 128 runs (168 atoms): 129 to 948 s each on 16 vCPUs (AMD EPYC, Intel Xeon).", "HSE06 single point, 4 runs (168 atoms): 418 to 875 s each on 16 vCPUs (AMD EPYC, Intel Xeon)."]}